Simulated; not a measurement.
{"formula": "Cd2MnSbO6", "space_group": "C2/m", "property": "band gap", "method": {"name": "HSE06, without phonons or spin–orbit coupling, but for the values that name the coupling", "program": "dft", "known_error": "In our tests on 44 magnetic insulators of 3d metals, HSE06 missed the measured gap, mostly an edge of absorption, by 0.7 eV on average, and was usually too wide."}, "notes": ["Whether the gap is direct is judged in the zone of the magnetic cell, which is twice as large as the crystal's primitive cell and folds its bands.", "Excitations within a partly filled d shell can absorb light far below this gap.", "That is with the moments along c, and is only an estimate, since a magnet's band edges may be other states in the two methods.", "The remaining notes are on the crystal's structure and ground state.", "r²SCAN+U can choose the wrong magnetic order, or give one to a crystal that really has none."], "values": {"band_gap_eV": 2.99, "gap_type": "indirect, but nearly direct", "least_direct_gap_eV": 3.02, "band_gap_with_spin_orbit_eV": 2.99, "sizes_of_the_largest_moments_within_atomic_spheres_μB": {"Mn": 3.36}}, "structure": {"cell": {"a": 9.587, "b": 5.433, "c": 5.298, "beta": 121.87}, "sites": [["Cd", "4i", 0.2525, 0, 0.7781], ["Mn", "2a", 0, 0, 0], ["Sb", "2d", 0, 0.5, 0.5], ["O", "4i", 0.2703, 0, 0.3899], ["O", "8j", 0.0658, 0.2456, 0.8188]], "relaxed_in": "r²SCAN+U (U = 1.7 eV on Mn)", "starting_structure": "a calculated one from the Alexandria database"}, "ground_state": {"method": "r²SCAN+U", "program": "dft", "energy_above_hull_meV_per_atom": 34, "band_gap_eV": 1.65, "band_gap_with_spin_orbit_eV": 1.64, "magnetic_order": "antiferromagnetic"}, "notes_on_the_results": {"notes": ["Spin–orbit coupling doesn't change the gap in r²SCAN+U on this structure, and so is taken not to change HSE06's."]}, "run_times": {"this_property": ["HSE06 single point with band energies (20 atoms, 32 k-points, bands at 1 k-point, spin-polarised): 73 s on 16 vCPUs (Intel Xeon)."]}}